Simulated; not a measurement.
{"formula": "SrRe2O8", "space_group": "P-3m1", "property": "band gap under pressure", "method": {"name": "r²SCAN+rVV10, from cells of slightly less and more volume with the shape and atoms relaxed, at 0 K", "program": "dft", "known_error": "In our tests of r²SCAN on nine mostly stiff crystals without moments, the gap's dE/d ln V was on average 1.0 eV from the measured one and its dE/dP 7 meV per GPa, though a soft crystal's error per GPa can be many times that."}, "notes": ["Its molecules, chains or layers are only weakly bound to one another, so the modulus, and any slope per GPa, is rough.", "The slopes leave out spin–orbit coupling, which can change them.", "The remaining notes are on the crystal's structure and ground state.", "The gap in r²SCAN+rVV10 is typically 20 to 30% too narrow, by our tests."], "caution": "The crystal's structure or ground state is in some doubt; see the notes after the results.", "structure": {"cell": {"a": 6.567, "c": 4.841}, "sites": [["Sr", "1a", 0, 0, 0], ["Re", "2d", "1/3", "2/3", 0.3692], ["O", "2d", "1/3", "2/3", 0.7226], ["O", "6i", 0.1883, 0.8117, 0.2606]], "relaxed_in": "r²SCAN+rVV10", "starting_structure": "a calculated one, made by putting other elements into a structure from the Materials Project or the Crystallography Open Database and relaxing it with the learned potential PET-OMat"}, "values": {"gap_slope_with_pressure_meV_per_GPa": -70.1, "gap_slope_with_log_volume_eV": 1.64, "least_direct_gap_slope_with_log_volume_eV": 1.64, "hydrostatic_bulk_modulus_GPa": 23.4}, "ground_state": {"method": "r²SCAN+rVV10", "program": "dft", "energy_above_hull_meV_per_atom": 32, "band_gap_eV": 4.42, "band_gap_with_spin_orbit_eV": 4.4, "magnetic_order": "none"}, "notes_on_the_results": {"notes": ["With 2% less and more volume (steps of 0.02 in ln V), and the shape and atoms relaxed, the pressure changes by +0.52 and −0.42 GPa, which is a bulk modulus of 23.4 GPa. Each 1% of volume changes a by 0.07% and c by 0.86%.", "The r²SCAN+rVV10 gap changes by −33 meV when squeezed and by +33 meV when stretched, so dE/d ln V is 1.64 eV and dE/dP is −70.1 meV per GPa.", "The gap stays direct, so the least direct gap has nearly the same slope.", "The remaining notes are on the crystal's structure and ground state.", "The crystal's relaxation moved far from the starting structure.", "The crystal lies 32 meV per atom above another structure of this formula, one built by analogy with a form of SrTc₂O₈, in space group R-3."]}, "run_times": {"this_property": ["r²SCAN+rVV10 relaxation in a fixed cell, 5 runs (11 atoms, 243 k-points): from 4 s (1 step) to 13 s (3 steps) on 16 vCPUs (Intel Xeon), summing to 47 s.", "r²SCAN+rVV10 single point with band energies, 3 runs (11 atoms, 60 k-points, bands at 52 k-points): 16 to 38 s each on 4 vCPUs (Intel Xeon), summing to 71 s.", "Together these used 17 vCPU-minutes."]}}